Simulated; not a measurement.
{"formula": "CaIn2S4", "space_group": "Cccm", "property": "band gap under pressure", "method": {"name": "r²SCAN, from cells of slightly less and more volume with the shape and atoms relaxed, at 0 K", "program": "dft", "known_error": "In our tests of r²SCAN on nine mostly stiff crystals without moments, the gap's dE/d ln V was on average 1.0 eV from the measured one and its dE/dP 7 meV per GPa, though a soft crystal's error per GPa can be many times that."}, "notes": ["The remaining notes are on the crystal's structure and ground state.", "The gap in r²SCAN is typically 20 to 30% too narrow, by our tests."], "caution": "Some of these results are doubtful; see the notes after them.", "values": {"gap_slope_with_pressure_meV_per_GPa": 25.0, "gap_slope_with_log_volume_eV": -0.96, "least_direct_gap_slope_with_log_volume_eV": -1.36, "hydrostatic_bulk_modulus_GPa": 38.3}, "structure": {"cell": {"a": 6.544, "b": 10.208, "c": 10.259}, "sites": [["Ca", "4a", 0, 0, 0.25], ["In", "8l", 0.0036, 0.2813, 0], ["S", "8k", 0.25, 0.25, 0.1818], ["S", "8l", 0.2117, 0.9292, 0]], "relaxed_in": "r²SCAN", "starting_structure": "a calculated one from the Open Quantum Materials Database"}, "ground_state": {"method": "r²SCAN", "program": "dft", "energy_above_hull_meV_per_atom": 41, "band_gap_eV": 2.61, "magnetic_order": "none"}, "notes_on_the_results": {"notes": ["With 2% less and more volume (steps of 0.02 in ln V), and the shape and atoms relaxed, the pressure changes by +0.81 and −0.73 GPa, which is a bulk modulus of 38.3 GPa. Each 1% of volume changes a by 0.17%, b by 0.47% and c by 0.36%.", "The r²SCAN gap changes by +18 meV when squeezed and by −20 meV when stretched, so dE/d ln V is −0.96 eV and dE/dP is 25.0 meV per GPa.", "The least direct gap changes by +26 meV when squeezed and by −28 meV when stretched, so its dE/d ln V is −1.36 eV and its dE/dP is 35.4 meV per GPa.", "A slope of under 1 eV in the volume is within the method's error, so even its sign is unsure."]}, "run_times": {"this_property": ["r²SCAN relaxation in a fixed cell, 6 runs (14 atoms, 108 k-points): from 7 s (1 step) to 17 s (4 steps) on 16 vCPUs (AMD EPYC), summing to 67 s.", "r²SCAN single point with band energies, 3 runs (14 atoms, 32 k-points, bands at 25 k-points): 14 to 15 s each on 4 vCPUs (AMD EPYC), summing to 44 s.", "Together these used 21 vCPU-minutes."]}}